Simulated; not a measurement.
{"formula": "TmHg", "space_group": "Pm-3m", "property": "phonon spectrum", "method": {"name": "harmonic phonons by finite displacements in r²SCAN", "program": "Our DFT code for the forces and phonopy 4.13 for the interpolation, with our own scripts for the force constants and sums", "known_error": "In our tests on crystals that r²SCAN makes metals without moments, the entropy at 298 K was typically 2% from the measured one and at worst 13% too low (13 crystals), the highest optical frequency at Γ, without any longitudinal shift, typically 4% and at worst 14% (14), and the zone's boundary wasn't tested."}, "notes": ["The force constants are from frozen waves at 6 distinct wavevectors, on a superlattice that is at least 12 Å across.", "The electrons are smeared by 0.15 eV, which weakens any anomaly that comes from the Fermi surface.", "The sums over the modes are given whether or not the crystal survives to each temperature, and leave out anharmonicity, thermal expansion and the electrons' part.", "The sums also lack the part of the 4f electrons that are held in the core.", "The k-points can move a metal's low modes far: in our tests a denser mesh raised one by half in one metal, and made a large imaginary one real in another.", "An instability that the Fermi surface causes between the calculated wavevectors could be missed, as could a weak one to a uniform strain.", "The Debye temperature is that of a Debye spectrum with the same mean frequency, and can lie far from the usual one, which rests on the sound waves.", "The dispersion's lines are in the reciprocal axes of the conventional cell, and run from Γ up to the wave that doubles the primitive cell. A point with * is interpolated, which is least sure for the lowest branches, and can make a real mode imaginary.", "Our tests of these vibrations against measurement had no crystal with a partly filled 4f shell in the core.", "The values leave out spin–orbit coupling.", "The remaining notes are on the crystal's structure and ground state.", "Tm is calculated as trivalent, with its 4f electrons held in the core, so their moment and levels are left out. Its PAW file is pslibrary's, regenerated with an added f projector that was set by agreement with VASP.", "The ground state's values with spin–orbit coupling are our DFT code's without it, plus the changes that VASP finds in r²SCAN, since our DFT code can't add it with our PAW files that hold 4f electrons in the core."], "values": {"has_imaginary_modes": false, "highest_frequency_cm-1": 119, "optical_frequencies_at_gamma_cm-1": [82, 82, 82], "frequencies_at_zone_boundary_cm-1": {"M": [35, 35, 45, 52, 119, 119], "X": [55, 55, 68, 72, 72, 112], "R": [59, 59, 59, 98, 98, 98]}, "dispersion_cm-1": {"(ζ, 0, 0)": {"ζ = 0": [0, 0, 0, 82, 82, 82], "ζ = 1/8*": [19, 19, 32, 81, 81, 86], "ζ = 1/4*": [36, 36, 55, 78, 78, 97], "ζ = 3/8*": [49, 49, 66, 74, 74, 107], "ζ = 1/2": [55, 55, 68, 72, 72, 112]}, "(ζ, ζ, 0)": {"ζ = 0": [0, 0, 0, 82, 82, 82], "ζ = 1/8*": [21, 26, 46, 79, 83, 88], "ζ = 1/4": [34, 43, 65, 72, 95, 101], "ζ = 3/8*": [36, 49, 49, 57, 113, 114], "ζ = 1/2": [35, 35, 45, 52, 119, 119]}, "(ζ, ζ, ζ)": {"ζ = 0": [0, 0, 0, 82, 82, 82], "ζ = 1/8*": [28, 28, 54, 80, 87, 87], "ζ = 1/4*": [47, 47, 54, 95, 96, 96], "ζ = 3/8*": [45, 55, 55, 99, 99, 102], "ζ = 1/2": [59, 59, 59, 98, 98, 98]}}, "density_of_states": {"bin_width_cm-1": 10, "percent_of_modes": [0, 0, 1, 12, 14, 18, 8, 8, 8, 9, 12, 9]}, "mean_frequency_cm-1": 70, "mean_frequency_by_element_cm-1": {"Tm": 83, "Hg": 57}, "debye_temperature_of_the_mean_frequency_K": 135, "widest_gap_cm-1": 0, "zero_point_energy_meV_per_atom": 13.1, "vibrational_free_energy_meV_per_atom": {"50 K": 11, "100 K": 0, "200 K": -39, "298 K": -89, "600 K": -288, "1000 K": -612}, "vibrational_entropy_J_per_K_mol_atoms": {"50 K": 13.5, "100 K": 27.7, "200 K": 44.2, "298 K": 54.0, "600 K": 71.3, "1000 K": 84.0}, "isochoric_heat_capacity_J_per_K_mol_atoms": {"50 K": 17.7, "100 K": 22.7, "200 K": 24.3, "298 K": 24.7, "600 K": 24.9, "1000 K": 24.9}, "isochoric_specific_heat_at_298_K_J_per_g_K": 0.134, "mean_on_site_force_constant_N_per_m": {"Tm": 76, "Hg": 44}, "rms_displacement_along_one_axis_at_298_K_Å": {"Tm": 0.102, "Hg": 0.124}, "rms_displacement_along_one_axis_at_0_K_Å": {"Tm": 0.037, "Hg": 0.041}}, "structure": {"cell": {"a": 3.639}, "sites": [["Tm", "1a", 0, 0, 0], ["Hg", "1b", 0.5, 0.5, 0.5]], "relaxed_in": "r²SCAN", "starting_structure": "a measured one from the Crystallography Open Database"}, "ground_state": {"method": "r²SCAN", "program": "our DFT code", "energy_above_hull_meV_per_atom": 0, "magnetic_order_without_4f_moments": "none"}, "notes_on_the_results": {"notes": ["The zone's boundary is listed only where a wave doubles the cell. The softest mode there has 77% of its kinetic energy on Hg and 23% on Tm. Hg moves furthest.", "The spectrum has no gap wider than 6 cm⁻¹."]}, "run_times": {"this_property": ["Our DFT code, r²SCAN single point (2 atoms, 6,912 k-points): 16 s on 4 vCPUs (Intel Xeon).", "Our DFT code, r²SCAN single point, 7 runs: from 18 s (2 atoms, 6,912 k-points) to 2.5 min (8 atoms, 1,728 k-points) on 16 vCPUs, summing to 5.9 min.", "phonopy, phonon spectrum and thermal properties from given force constants (2 atoms): 2 s on 4 vCPUs (Intel Xeon).", "phonopy, phonon density of states from given force constants (2 atoms): 2 s on 4 vCPUs (Intel Xeon).", "phonopy, phonon dispersion from given force constants (2 atoms): 1 s on 4 vCPUs (Intel Xeon).", "Together these used 96 vCPU-minutes."]}}